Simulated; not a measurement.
{"formula": "GaSF", "space_group": "Pnnm", "property": "band gap", "method": {"name": "HSE06, without phonons or spin–orbit coupling, but for the values that name the coupling", "program": "dft", "known_error": "In our tests on crystals other than halides to which it gave 4 to 6 eV, HSE06 missed 14 measured band gaps by 0.4 eV on average, nearly always too narrow, and 28 edges of absorption by as much, either way."}, "values": {"band_gap_eV": 4.42, "gap_type": "direct", "valence_top_at": "Γ", "conduction_bottom_at": "Γ", "least_direct_gap_eV": 4.42, "band_gap_with_spin_orbit_eV": 4.42}, "structure": {"cell": {"a": 5.006, "b": 11.326, "c": 3.642}, "sites": [["Ga", "4g", 0.049, 0.1691, 0], ["S", "4g", 0.179, 0.6518, 0], ["F", "4g", 0.2158, 0.935, 0]], "relaxed_in": "r²SCAN+rVV10", "starting_structure": "a calculated one from the Open Quantum Materials Database"}, "ground_state": {"method": "r²SCAN+rVV10", "program": "dft", "energy_above_hull_meV_per_atom": 106, "band_gap_eV": 3.6, "magnetic_order": "none"}, "notes_on_the_results": {"notes": ["Spin–orbit coupling doesn't change the gap in r²SCAN on this structure, and so is taken not to change HSE06's."]}, "run_times": {"this_property": ["HSE06 single point with band energies (12 atoms, 30 k-points, bands at 4 k-points): 16 s on 16 vCPUs (Intel Xeon).", "r²SCAN single point, 2 runs (12 atoms): 8 s (48 k-points) and 23 s (210 k-points) on 4 vCPUs (Intel Xeon).", "r²SCAN single point with band energies, 2 runs (12 atoms, 48 k-points): 9 s (bands at 5 k-points) and 18 s (bands at 86 k-points) on 4 vCPUs (Intel Xeon).", "r²SCAN+SOC single point with band energies (12 atoms, 48 k-points, with a search for the band edges over many further k-points): 8 s on 16 vCPUs (Intel Xeon).", "Together these used 10 vCPU-minutes.", "Of these, the runs added for a study of the band edges with spin–orbit coupling (methods run: r²SCAN, r²SCAN+SOC) used 6.0 vCPU-minutes.", "A calculation may also rest on runs that weren't added for it."]}}